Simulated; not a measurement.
{"formula": "CaPO3F·2H2O", "space_group": "P-1", "property": "Seebeck coefficient against doping and temperature", "of": {"carriers": "holes"}, "method": {"name": "Boltzmann equation at a constant relaxation time, on HSE06's bands with spin–orbit coupling, as our own script fitted them to its levels and r²SCAN's", "program": "The DFT code and BoltzTraP2 26.3.1", "known_error": "In our only tests with gaps over 1 eV in r²SCAN, on three oxides and TiCoSb, whose gaps reach 2.2 eV, it fell short of all 14 measured coefficients, typically by a third."}, "notes": ["BoltzTraP2 interpolated the bands from 234 k-points that symmetry leaves distinct, and misses further points near the edges by about 1 meV.", "Each mass is that of one parabolic band with as many holes and the same conductivity or Seebeck coefficient.", "The values without an axis are for grains of all orientations side by side. In so low a symmetry the axes are the conductivity's principal ones, which are found anew at each doping and temperature.", "While one sign of carrier conducts, the coefficient depends on how the relaxation time changes with energy, and not on its length. The second set of values has scattering in proportion to the density of states, which in doped crystals missed measurements by more, nearly always falling short, and sometimes had the wrong sign.", "Doping only moves the Fermi level in the static crystal's bands, which is crude at 10²¹ per cm³. Phonon drag and polarons are left out, and whether the crystal can be so doped or so heated isn't calculated.", "The remaining notes are on the crystal's structure and ground state.", "The gap in r²SCAN+rVV10 is typically 20 to 30% too narrow, by our tests."], "caution": "Some of these results are doubtful; see the notes after them.", "structure": {"cell": {"a": 5.702, "b": 5.96, "c": 8.252, "alpha": 109.26, "beta": 92.33, "gamma": 113.85}, "sites": [["Ca", "2i", 0.0251, 0.3282, 0.1493], ["H", "2i", 0.1129, 0.8656, 0.3668], ["H", "2i", 0.1937, 0.7764, 0.5101], ["H", "2i", 0.2255, 0.2943, 0.4785], ["H", "2i", 0.394, 0.2122, 0.3395], ["P", "2i", 0.4445, 0.1494, 0.8469], ["O", "2i", 0.0804, 0.7103, 0.3949], ["O", "2i", 0.2528, 0.1493, 0.967], ["O", "2i", 0.2238, 0.2152, 0.3549], ["O", "2i", 0.2692, 0.6963, 0.0671], ["O", "2i", 0.3601, 0.8678, 0.7162], ["F", "2i", 0.4128, 0.3066, 0.7306]], "relaxed_in": "r²SCAN+rVV10", "starting_structure": "a measured one from the Crystallography Open Database"}, "values": {"net_doping_per_cm3": [1e+18, 1e+19, 1e+20, 1e+21], "seebeck_coefficient_microvolt_per_K": {"300 K": [758, 560, 361, 160], "600 K": [793, 594, 396, 193], "900 K": [814, 616, 417, 216]}, "seebeck_coefficient_with_scattering_by_density_of_states_microvolt_per_K": {"300 K": [746, 548, 351, 160], "600 K": [797, 598, 400, 200], "900 K": [822, 623, 425, 225]}, "seebeck_coefficient_by_axis_microvolt_per_K": {"best conducting": {"300 K": [755, 557, 358, 155], "600 K": [786, 587, 388, 186], "900 K": [806, 608, 409, 208]}, "second": {"300 K": [765, 567, 369, 174], "600 K": [804, 606, 407, 205], "900 K": [822, 624, 425, 223]}, "third": {"300 K": [763, 564, 366, 164], "600 K": [808, 610, 412, 213], "900 K": [838, 640, 441, 242]}}, "conductivity_over_relaxation_time_1e18_per_ohm_m_s": {"300 K": [0.0034, 0.034, 0.34, 3.1], "600 K": [0.0024, 0.024, 0.24, 2.2], "900 K": [0.0019, 0.019, 0.18, 1.7]}, "conductivity_over_relaxation_time_by_axis_1e18_per_ohm_m_s": {"best conducting": {"300 K": [0.0071, 0.071, 0.7, 6.4], "600 K": [0.0048, 0.048, 0.47, 4.3], "900 K": [0.0035, 0.035, 0.35, 3.2]}, "second": {"300 K": [0.0021, 0.021, 0.21, 1.9], "600 K": [0.0016, 0.016, 0.16, 1.5], "900 K": [0.0013, 0.013, 0.13, 1.2]}, "third": {"300 K": [0.0012, 0.012, 0.12, 1.1], "600 K": [0.0009, 0.009, 0.089, 0.84], "900 K": [0.00076, 0.0076, 0.075, 0.72]}}, "fermi_level_below_the_valence_band_top_eV": {"300 K": [-0.18, -0.12, -0.06, 0.01], "600 K": [-0.4, -0.28, -0.16, -0.03], "900 K": [-0.63, -0.45, -0.27, -0.08]}, "conductivity_mass_in_electron_masses": {"300 K": [8.2, 8.2, 8.3, 9.0], "600 K": [12, 12, 12, 13], "900 K": [15, 15, 15, 16]}, "seebeck_mass_in_electron_masses": {"300 K": [7.8, 7.8, 7.7, 6.7], "600 K": [5.1, 5.1, 5.0, 4.5], "900 K": [4.0, 4.0, 4.0, 3.7]}, "highest_power_factor_over_relaxation_time_1e10_W_per_m_K2_s": {"300 K": 8.3, "600 K": 8.3, "900 K": 8.0}, "doping_at_that_power_factor_per_cm3": {"300 K": 7e+20, "600 K": 1e+21, "900 K": 1e+21}, "seebeck_coefficient_at_that_power_factor_microvolt_per_K": {"300 K": 187, "600 K": 197, "900 K": 216}, "gap_of_these_bands_eV": 7.2}, "ground_state": {"method": "r²SCAN+rVV10", "program": "dft", "energy_above_hull_meV_per_atom": 27, "magnetic_order": "none"}, "notes_on_the_results": {"notes": ["The holes are so heavy that they may hop rather than move in bands, which the calculation assumes.", "The bands are r²SCAN's, corrected by a fit to HSE06's own levels at 40 k-points. Near the edges the fit misses a point that is left out of it by about 1 meV, on average.", "The bands have a gap of 7.20 eV, against a gap of 6.03 eV in r²SCAN with spin–orbit coupling.", "Within 0.3 eV of their top, the valence bands have maxima at the zone-boundary point k = (0, 0.5, 0) (one valley) and at Γ (one valley, 0.17 eV lower). Here k is in the reciprocal axes of the conventional cell. Valleys with a barrier of under 15 meV between them count as one.", "The highest power factor is sought among the dopings of 10¹⁷ to 10²¹ per cm³ that give the coefficient the carriers' own sign, and leave the Fermi level within 0.5 eV of the gap. At 900 K it is still rising at one of those limits.", "The remaining notes are on the crystal's structure and ground state.", "Its volume ends 5% smaller than in the measured structure from which it began. The calculation leaves out thermal and zero-point expansion."]}, "run_times": {"this_property": ["r²SCAN single point (24 atoms, 48 k-points): 14 s on 4 vCPUs (AMD EPYC).", "r²SCAN single point (24 atoms, 168 k-points): 15 s on 16 vCPUs (AMD EPYC).", "r²SCAN single point with band energies, 2 runs (24 atoms, 48 k-points): 7 s (bands at 30 k-points) and 15 s (bands at 176 k-points) on 16 vCPUs (AMD EPYC).", "r²SCAN+SOC single point with band energies, 5 runs (24 atoms, 48 k-points): from 21 s (bands at 21 k-points) to 85 s (bands at 136 k-points) on 16 vCPUs, summing to 3.8 min.", "Gaussian-process model of a hybrid's correction to the bands, 3 runs: 1 to 2 s each on 4 vCPUs (AMD EPYC), summing to 5 s.", "HSE06+SOC single point with band energies, 2 runs (24 atoms, 18 k-points, light settings): 66 s (bands at 18 k-points) and 1.9 min (bands at 12 k-points) on 16 vCPUs.", "BoltzTraP2, band interpolation and Boltzmann transport (24 atoms, 8 bands, 234 irreducible k-points): 6 s on 4 vCPUs (AMD EPYC).", "BoltzTraP2, band interpolation and search for valleys (24 atoms, 8 bands, 234 irreducible k-points): 3 s on 4 vCPUs (AMD EPYC).", "Together these used 2.0 vCPU-hours."]}}